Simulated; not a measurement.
{"formula": "Fr3Sn2Br7", "space_group": "I4/mmm", "property": "spin–orbit splittings at the band edges", "method": {"name": "r²SCAN with spin–orbit coupling", "program": "dft", "known_error": "In our tests on 11 semiconductors with no atom heavier than tellurium, r²SCAN's split-off energies were typically 5% under the measured ones (in Carrier and Wei, arXiv:cond-mat/0403409), while its gaps are usually too narrow, and its spin splittings have had only one test against measurement (Sakano et al., arXiv:1205.3005)."}, "notes": ["The bands, and so the gap, were made self-consistent with spin–orbit coupling, with no atom moved.", "The crystal has an inversion, which with time reversal keeps every level twofold, so no band's spins are split.", "Coordinates of k are in the reciprocal axes of the conventional cell.", "The remaining notes are on the crystal's structure and ground state.", "Nearly all the compounds of Fr from which the hull is built are copies of like elements' compounds, so a missing competing phase is likelier than usual.", "With spin–orbit coupling a gap in r²SCAN+rVV10 is usually too narrow, so it needn't be nearer the real one than the gap without."], "caution": "The crystal's structure or ground state is in some doubt; see the notes after the results.", "values": {"r²SCAN_gap_without_the_coupling_eV": 1.06, "r²SCAN_gap_with_the_coupling_eV": 0.85, "valence_top_at": "zone-boundary point k = (0.5, 0.5, 0)", "conduction_bottom_at": "zone-boundary point k = (0.5, 0.5, 0)", "valence_spin_splitting_meV": 0, "valence_spin_splitting_coefficient_α_eV_Å": 0, "conduction_spin_splitting_meV": 0, "conduction_spin_splitting_coefficient_α_eV_Å": 0}, "structure": {"cell": {"a": 5.773, "c": 29.65}, "sites": [["Fr", "2a", 0, 0, 0], ["Fr", "4e", 0, 0, 0.1803], ["Sn", "4e", 0, 0, 0.4007], ["Br", "2b", 0, 0, 0.5], ["Br", "4e", 0, 0, 0.3027], ["Br", "8g", 0, 0.5, 0.0953]], "relaxed_in": "r²SCAN+rVV10", "starting_structure": "a guess, made by putting other elements into another crystal's structure, with its cell estimated from like compounds, by learned potentials and a fit to DFT's volumes"}, "ground_state": {"method": "r²SCAN+rVV10", "program": "dft", "energy_above_hull_meV_per_atom": 5, "magnetic_order": "none"}, "notes_on_the_results": {"notes": ["Without the coupling, neither edge is a threefold level that lies clear of the other bands, so no split-off energy is given.", "The remaining notes are on the crystal's structure and ground state.", "At its size, the gap in r²SCAN+rVV10 is typically 20 to 40% too narrow, by our tests, and can be under half the real one."]}, "run_times": {"this_property": ["r²SCAN single point, 2 runs (12 atoms): 11 s (25 k-points) and 24 s (100 k-points) on 4 vCPUs (Intel Xeon).", "r²SCAN single point with band energies, 3 runs (12 atoms, 25 k-points): from 14 s (bands at 8 k-points) to 31 s (bands at 26 k-points) on 4 vCPUs (Intel Xeon), summing to 61 s.", "r²SCAN+SOC single point with band energies (12 atoms, 25 k-points, with a search for the band edges over many further k-points): 3.9 min on 16 vCPUs (Intel Xeon).", "Together these used 69 vCPU-minutes."]}}